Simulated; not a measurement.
{"formula": "BaGaAlTe4", "space_group": "P4/nbm", "property": "point defect", "of": {"defect": "K on Ba's site"}, "method": {"name": "HSE06 supercell at one k-point, with the atoms held where r²SCAN+rVV10 left them after a search in PBEsol, and corrected for its size", "program": "VASP 6.6.1, with our DFT code for the band gap and the permittivities, and pydefect 0.10.1 for the correction"}, "notes": ["Charges from +1 to −1 were calculated, in a supercell of 56 atoms whose images lie 13.4 Å apart. There, at one mean-value k-point, away from Γ, VASP relaxed eight defect structures with PBEsol, and then, with r²SCAN+rVV10, the best at each charge that the defect held. A relaxation stops, often at its first step in the second functional, once it is predicted to gain under 4 meV more in the first or 8 meV in the second, and that gain is counted. One that runs out of steps may have up to 50 meV left. The size correction (after Kumagai and Oba) uses a static permittivity of 9.3 to 11.8 by axis.", "Only the nearest neighbours are listed, so longer bonds may be left out.", "A shallow level's depth isn't the hybrid's own, since the model takes its mass and permittivity from the study in r²SCAN.", "The remaining notes are on the crystal's structure and ground state.", "The gap in r²SCAN+rVV10 is typically 20 to 30% too narrow, by our tests.", "With spin–orbit coupling a gap in r²SCAN+rVV10 is usually too narrow, so it needn't be nearer the real one than the gap without."], "caution": "Some of these results are doubtful; see the notes after them.", "structure": {"origin_choice": 2, "cell": {"a": 8.511, "c": 6.724}, "sites": [["Ba", "2a", 0.25, 0.25, 0], ["Ga", "2c", 0.75, 0.25, 0], ["Al", "2d", 0.75, 0.25, 0.5], ["Te", "8m", 0.0812, 0.9188, 0.2525]], "relaxed_in": "r²SCAN+rVV10", "starting_structure": "a calculated one, made by putting other elements into a structure from the Materials Project or the Crystallography Open Database and relaxing it with the learned potential PET-OMat"}, "values": {"host_band_gap_eV": 1.67, "stable_charges": [0, -1], "transition_levels": [{"charges": "0/-1", "above_valence_band_eV": 0.07, "below_conduction_band_eV": 1.59, "kind": "shallow acceptor"}]}, "ground_state": {"method": "r²SCAN+rVV10", "program": "our DFT code", "energy_above_hull_meV_per_atom": 0, "magnetic_order": "none"}, "notes_on_the_results": {"notes": ["VASP then ran HSE06 on two of the defect's structures and on the perfect cell, with the atoms held. Those are the states that were stable in r²SCAN or might become so, and the hybrid hasn't tested any other charge. The valence-band top is the perfect cell's highest level, moved by r²SCAN's step from its k-point to the true top, and the gap of 1.7 eV is HSE06's by our DFT code. These values leave out spin–orbit coupling, which narrows the ground state's gap by 0.25 eV.", "As the Fermi level rises through the gap, the defect's charge goes from 0 to −1. (0/−1) is shallow: no deeper state of its hole was found, and a hydrogen-like model with a calculated band mass of 0.56 free-electron masses binds it by roughly 0.074 eV. No positive state was found to be stable in the gap.", "Counting from the valence-band top, the study from r²SCAN+rVV10's energies, in the same gap, has (0/−1) shallow, about 0.074 eV from the valence-band top by a hydrogen-like model.", "At a charge of −1, it has 8 Te at 3.58 Å and 4 Ga at 4.24 Å, where Ba had 8 Te at 3.59 Å and 4 Ga at 4.26 Å.", "In HSE06 some of the charge is in a band at a charge of 0, so that state is left out.", "These further numbers aren't settled. A state at a charge of 0 isn't counted, since some of the charge is in a band. If it is counted, then by HSE06's own states, at 0 and −1, (0/−1) lies 0.11 eV above the valence-band top. The energy of so spread a hole depends on the cell. At its one k-point, the perfect crystal's highest filled level lies 0.14 eV below the valence-band top, and the hole gains up to 0.07 eV by exchange with itself."], "on_the_method": {"known_error": "Only two deep acceptors' levels were checked, which were 0.06 and 0.13 eV deeper than measured."}}, "run_times": {"this_property": ["Our DFT code, r²SCAN single point, 2 runs (14 atoms): 13 s (24 k-points) and 21 s (72 k-points) on 4 vCPUs (AMD EPYC).", "Our DFT code, r²SCAN single point with band energies (14 atoms, 24 k-points, bands at 34 k-points): 16 s on 16 vCPUs (AMD EPYC).", "Our DFT code, r²SCAN single point with band energies, 2 runs (14 atoms, 24 k-points): 19 s (bands at 11 k-points) and 19 s (bands at 8 k-points) on 4 vCPUs (AMD EPYC).", "Our DFT code, HSE06 single point with band energies (14 atoms, 36 k-points, bands at 1 k-point): 3.0 min on 16 vCPUs (AMD EPYC).", "Our DFT code, r²SCAN single point with band energies (14 atoms, 54 k-points, bands at 4 k-points): 16 s on 4 vCPUs (AMD EPYC).", "Our DFT code, r²SCAN DFPT Γ-point phonons, permittivity and Born charges with their ground state (14 atoms, 54 k-points, further k-points of its own for the field's response): 78 s on 16 vCPUs (AMD EPYC).", "pydefect, finite-size charge corrections, 9 runs: 2 to 3 s each on 4 vCPUs, summing to 23 s.", "Its runs, timed or not, include those on the perfect crystal, and the semilocal search for the defect's structures."]}}